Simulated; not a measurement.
{"formula": "Zr3RhPdAuZn3", "space_group": "P-6", "property": "plasma frequency and Fermi velocity", "method": {"name": "r²SCAN", "program": "The DFT code and BoltzTraP2 26.3.1", "known_error": "In our tests on 28 metals, its plasma frequencies missed the measured ones by 13% in the median and were mostly too high, most of all in the magnets Fe and FeSn, at 1.7 and 2.6 times the measured."}, "notes": ["BoltzTraP2 interpolated the bands from 150 irreducible k-points. The sums over the Fermi surface are at 300 K, without spin–orbit coupling. The plasma frequency is Drude's, unscreened. All electrons are taken to have one mean free path λ, which isn't calculated. Correlations that make electrons heavier are left out."], "values": {"plasma_frequency_eV": 3.13, "rms_fermi_velocity_1e5_m_per_s": 3.66, "resistivity_times_mean_free_path_1e-16_ohm_m2": 19.6, "lowest_plasma_frequency_eV": 2.31, "highest_plasma_frequency_eV": 4.33, "resistivity_times_mean_free_path_along_best_axis_1e-16_ohm_m2": 10.9, "resistivity_times_mean_free_path_along_worst_axis_1e-16_ohm_m2": 32.8}, "structure": {"cell": {"a": 7.277, "c": 3.411}, "sites": [["Zr", "3j", 0.063, 0.3218, 0], ["Rh", "1b", 0, 0, 0.5], ["Pd", "1d", "1/3", "2/3", 0.5], ["Au", "1e", "2/3", "1/3", 0], ["Zn", "3k", 0.3932, 0.3363, 0.5]], "relaxed_in": "r²SCAN", "starting_structure": "a calculated one from the Open Quantum Materials Database"}, "ground_state": {"method": "r²SCAN", "program": "dft", "energy_above_hull_meV_per_atom": 8, "magnetic_order": "none"}, "notes_on_the_results": {"notes": ["The plasma frequency is 2.31 eV in the ab plane and 4.33 along c, with a root mean square of 3.13. On their own k-mesh, these sums have 0.49 states per eV and atom at the Fermi level.", "The resistivity times λ is 32.8 × 10⁻¹⁶ Ω m² in the ab plane and 10.9 along c, with a harmonic mean of 19.6."]}, "run_times": {"this_property": ["r²SCAN single point with band energies (9 atoms, 432 k-points, bands at 72 k-points): 31 s on 4 vCPUs (AMD EPYC).", "r²SCAN single point with band energies, 2 runs (9 atoms, 432 k-points): 12 s (bands at 150 k-points) and 15 s (bands at 320 k-points) on 16 vCPUs (AMD EPYC).", "BoltzTraP2, band interpolation and Boltzmann transport, 2 runs (9 atoms, 6 bands): 4 s (72 irreducible k-points) and 5 s (150 irreducible k-points) on 4 vCPUs (AMD EPYC).", "Together these used 9.9 vCPU-minutes."]}}